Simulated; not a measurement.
{"formula": "Sr2NiSn6", "space_group": "Amm2", "property": "optical response and colour of a metal", "method": {"name": "r²SCAN", "program": "dft", "known_error": "In our tests on 21 metals, its reflectance near 633 nm missed the measured one by 4 percentage points in the median, but by 19 to 28 in copper, TiN and AuAl₂, and in an earlier test by 38 in VN."}, "notes": ["The spectrum is that of independent particles, without local fields or spin–orbit coupling. The free electrons' damping isn't calculated, but taken as 0.1 eV. The transitions between bands are smeared by 0.1 eV, and their lifetimes, which would smooth peaks and dips, are left out.", "A reflectance is a flat surface's at normal incidence, and the colour is that of its mirror reflection in daylight. They and ε are means over polarisations. The film is free-standing and has that mean ε, and the sunlight is AM1.5G. The sphere is far smaller than the wavelength, and a value for a range is a mean over photon energy.", "The lowest plasmon is taken as the first energy at which ε₁ rises through zero with an ε₂ under 2, or under 5 if that zero is sharp. The strongest peak of energy loss can lie far higher. Over 8 eV ε₁ often grazes zero, so the plasmon can be many eV wide, and another zero could have counted. Its energy hasn't been tested against measurement.", "The remaining notes are on the crystal's structure and ground state.", "r²SCAN puts grey tin, the reference for Sn, about 0.1 eV per atom too far below white tin, the metal (against the real difference in Mehl et al., arXiv:2010.07168). So a metal's formation energy can be about 0.1 eV too high for each Sn atom, as our fit to measured intermetallics also finds, with a wide scatter. That changes its energy above the hull only where elemental Sn is a competing phase."], "structure": {"cell": {"a": 4.532, "b": 4.472, "c": 24.915}, "sites": [["Sr", "2a", 0, 0, 0], ["Sr", "2a", 0, 0, 0.3332], ["Ni", "2b", 0.5, 0, 0.5572], ["Sn", "2a", 0, 0, 0.6072], ["Sn", "2a", 0, 0, 0.7229], ["Sn", "2b", 0.5, 0, 0.1077], ["Sn", "2b", 0.5, 0, 0.2236], ["Sn", "2b", 0.5, 0, 0.4553], ["Sn", "2b", 0.5, 0, 0.8842]], "relaxed_in": "r²SCAN", "starting_structure": "a calculated one from the Alexandria database"}, "values": {"unscreened_plasma_energy_of_free_electrons_eV": 4.32, "least_unscreened_plasma_energy_over_polarisations_eV": 1.57, "polarisation_of_plasmon_and_onset": "along a", "lowest_plasmon_eV": 12.62, "interband_onset_eV": null, "reflectance_percent": {"450 nm": 50, "550 nm": 55, "633 nm": 57, "650 nm": 57}, "permittivity_at_633_nm": {"ε1": -1.2, "ε2": 16}, "interband_ε2": {"0.5 eV": 42, "0.75 eV": 29, "1 eV": 32, "1.25 eV": 23, "1.5 eV": 18, "2 eV": 15, "3 eV": 11, "5 eV": 6.5}, "plasmonic_quality_−ε1/ε2_at_633_nm": 0.08, "colour_CIELAB": {"L*": 79, "a*": -1, "b*": 4, "C*": 4}, "sunlight_absorbed_by_an_opaque_piece_percent": 40, "daylight_through_a_10_nm_film_percent": 28, "width_of_hyperbolic_range_eV": 0.0, "absorption_of_a_small_sphere_in_water_um2_per_um3": {"400 to 700 nm": 20, "700 to 1350 nm": 5.1}, "mean_interband_ε2_from_800_to_2500_nm": 27}, "ground_state": {"method": "r²SCAN", "program": "dft", "energy_above_hull_meV_per_atom": 46, "magnetic_order": "none"}, "notes_on_the_results": {"notes": ["The free electrons' plasma energy is 4.32 eV (5.4 along a, 4.9 along b and 1.6 along c). The plasmon is given for light polarised along a, where the crystal conducts best. With the transitions between bands, the lowest plasmon lies at 12.62 eV, where that polarisation's ε₁ rises through zero and ε₂, with the free electrons' part, is 0.38.", "For light polarised along a, the ε₂ of the transitions between bands is already over 1 at 0.3 eV, the lowest energy that is looked at, so no onset is given. A clear window, in which it stays under 1 just above the plasmon, is looked for only where the plasmon lies under 5 eV.", "At 633 nm, by axis, ε is −8.0 + 12i along a, −5.7 + 16i along b and 10 + 20i along c. Depending on the polarisation, it reflects 63% along a, 58% along b and 49% along c, a contrast of 13 points by the unrounded values.", "The absorption of a small sphere of it in water has no strong, clear peak between 0.5 and 5 eV, but rises to 78 μm² per μm³ by 5 eV. The sphere's plasmon needs ε₁ near −3.5 and a small ε₂.", "From 0.36 eV to 3.71 eV, ε₁ is negative for one polarisation and positive for another. But to count as hyperbolic it has to be larger in size than ε₂ in both, and no such range is 0.05 eV wide. Within that stretch it comes nearest at 0.85 eV, where ε is −28 + 32i along a, −25 + 42i along b and 18 + 21i along c."]}, "run_times": {"this_property": ["r²SCAN single point with independent-particle optics (9 atoms, 240 k-points, 147 bands, k·p interpolation between the k-points): 3.8 min on 4 vCPUs (Intel Xeon)."]}}